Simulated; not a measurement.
{"formula": "MoF5", "space_group": "C2/m", "property": "electric field gradients and quadrupole couplings", "method": {"name": "r²SCAN+U+rVV10 (U = 2.7 eV on Mo)", "program": "dft", "known_error": "In our tests on 74 crystals, none a known magnet or with a U, 83 quadrupole couplings lay typically 10% from the measured ones, but small ones can be far off, and in four salts with nearly degenerate d orbitals Fe's Mössbauer splittings were mostly 1.6 to 3 times too large."}, "notes": ["The gradients are for atoms at rest. Vzz is the tensor's principal value of largest size. A coupling is the size of eQVzz/h, for the isotope's tabulated quadrupole moment Q (Stone, IAEA, INDC(NDS)-0833, 2021). A site's number counts its element's sites in the structure's order.", "The gradients are those of the magnetic state, whose order, uneven filling of the orbitals or slight distortion can give a site a gradient or an asymmetry that the structure's symmetry forbids. Where it makes a site's atoms differ, the largest is given. An NQR line leaves out the hyperfine field of that order, which would split it.", "The remaining notes are on the crystal's structure and ground state.", "r²SCAN+U+rVV10 can choose the wrong magnetic order, or give one to a crystal that really has none.", "A U can give moments to a compound with one d electron that really has none, as it does the metal SrVO₃, and VO₂, whose ions really pair."], "caution": "Some of these results are doubtful; see the notes after them.", "structure": {"cell": {"a": 9.359, "b": 14.082, "c": 4.917, "beta": 98.99}, "sites": [["Mo", "4g", 0, 0.207, 0], ["Mo", "4i", 0.2605, 0, 0.7447], ["F", "4i", 0.1286, 0, 0.4309], ["F", "4i", 0.3427, 0, 0.1045], ["F", "8j", 0.1118, 0.1879, 0.332], ["F", "8j", 0.118, 0.2967, 0.8776], ["F", "8j", 0.1275, 0.1025, 0.8697], ["F", "8j", 0.1249, 0.4058, 0.3631]], "relaxed_in": "r²SCAN+U+rVV10 (U = 2.7 eV on Mo)", "starting_structure": "a calculated one from the Materials Project"}, "values": {"sites": {"Mo1": {"Vzz_1e21_V_per_m2": 2.86, "asymmetry": 0.68, "Vzz_axis": "towards a neighbouring F", "isotope": "95Mo", "quadrupole_coupling_size_MHz": 1.52, "highest_NQR_line_MHz": 0.424}, "Mo2": {"Vzz_1e21_V_per_m2": 3.23, "asymmetry": 0.72, "Vzz_axis": "towards a neighbouring F", "isotope": "95Mo", "quadrupole_coupling_size_MHz": 1.72, "highest_NQR_line_MHz": 0.476}, "F1": {"Vzz_1e21_V_per_m2": 5.92, "asymmetry": 0.28}, "F2": {"Vzz_1e21_V_per_m2": 5.43, "asymmetry": 0.16}, "F3": {"Vzz_1e21_V_per_m2": 5.5, "asymmetry": 0.29}, "F4": {"Vzz_1e21_V_per_m2": -9.25, "asymmetry": 0.98}, "F5": {"Vzz_1e21_V_per_m2": 13.7, "asymmetry": 0.09}, "F6": {"Vzz_1e21_V_per_m2": -9.52, "asymmetry": 0.91}}}, "ground_state": {"method": "r²SCAN+U+rVV10", "program": "dft", "energy_above_hull_meV_per_atom": 0, "magnetic_order": "ferrimagnetic"}, "notes_on_the_results": {"notes": ["By Löwdin's projections, Mo1's d orbitals hold 3.56 electrons, and dxy + dx²−y² − (dxz + dyz)/2 − dz² is +0.57, with z along the axis of Vzz; Mo2's d orbitals hold 3.56 electrons, and dxy + dx²−y² − (dxz + dyz)/2 − dz² is +0.57, with z along the axis of Vzz. These counts move charge from anions to cations, so they compare only between sites with like neighbours, and to about 0.03 electron. A positive imbalance makes Vzz more positive, but uneven p orbitals, which aren't counted, often outweigh it.", "Where the asymmetry is near 1, Vzz's sign and axis say little.", "The remaining notes are on the crystal's structure and ground state.", "Its opposed Mo moments are equal, as in an antiferromagnet, and it counts as ferrimagnetic only because no symmetry relates their sites.", "The electrons with a U may settle in several states, and this is the lowest that a search found in this cell.", "The gap in r²SCAN+U+rVV10 may be too narrow, but a U on Mo or W can also open a gap in a crystal that is really a metal."]}, "run_times": {"this_property": ["r²SCAN+U+rVV10 single point with electric field gradients (24 atoms, 128 k-points, spin-polarised): 40 s on 16 vCPUs (AMD EPYC).", "r²SCAN+U+rVV10 single point (24 atoms, 128 k-points, spin-polarised): 50 s on 16 vCPUs (AMD EPYC).", "Together these used 24 vCPU-minutes."]}}